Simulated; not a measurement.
{"step": "Ta(CH3O)2(NH2)* → Ta(CH3O)2* + NH2*", "face": "ε-TaN(10-11)", "about": "Part of a network of reactions for the thermal atomic layer deposition of TaN on itself. The slab was cut from the crystal at rev-vdW-DF2's lattice (a = 5.210, c = 2.913 Å), and is 9.2 Å thick, with its lowest 58% of atoms held and N outermost. In rev-vdW-DF2 it had the lowest surface energy of 12 endings with the film's own formula, of 4 low-index faces that aren't polar, each in its smallest cell. In rev-vdW-DF2's tests of this slab with Cl, CO and an adatom, a finer k-mesh than the energies' moved an energy of adsorption by up to 0.02 eV (0.7%), a wider cell (where the site was the same) by 0.006 eV (0.3%), and more held layers by 0.03 eV (1.1%), where the percentages are of those energies' mean size. Vibrations are taken on a rigid slab, so by the reduced mass the stretch of a bond to one of its N, other than H's, can be a quarter or more too low. The film is taken to be this form of the crystal, though it may grow in another, or be amorphous.", "method": "Plane-wave PAW DFT in our DFT code. rev-vdW-DF2 made the structures and vibrations, from starts that learned potentials proposed, and r²SCAN+rVV10, optB88-vdW and RPBE are single points on those structures. optB88-vdW is close kin to rev-vdW-DF2, so their agreement shows little, and RPBE has no dispersion, so it binds large fragments too weakly. A star marks what is adsorbed. Each fragment is alone in its cell on a clean face, where a film that grows is crowded and rough. Energies are electronic, with no zero-point energy unless they say so. The slab is Ta48N48, with its lowest 56 atoms held, in a cell of 1.12 nm² by 27.5 Å, with a dipole correction. Its k-mesh is 2×2 shifted for structures and 3×3 shifted for energies, which are extrapolated from a Gaussian smearing of 0.2 eV. Each energy had a search for lower electronic states. rev-vdW-DF2's also tested for a magnet, and the other methods have spin only where it found one. Wavenumbers are with the slab held still, so by the reduced mass the stretch of a bond to one of its atoms is too low, by up to about half where that atom is much the lighter. Reactants and products are each at their lowest found, and apart, from runs that aren't among those timed here. Atoms count as bonded within 1.22 times the sum of their covalent radii plus 0.1 Å, and hollows of different stacking aren't told apart.", "search": "The learned potential PET-MAD began 18 scans and 40 guesses with the bonds half made, and refined the lowest, which it also tried at 24 other places. Another learned potential climbed from 32 copies of the lowest tops. DFT tried 3 of the lowest paths, and a lower one may exist. Moves between sites and conformers are taken to be faster than the step. One calculator jumped between all these structures, which is the likely cause of any warning on its trajectory's energy.", "known_errors": ["Against 15 barriers of small molecules on Ru, Rh, Ir and NiAl, derived from measurements (three are those of functionals that match molecular beams, one of them RPBE), the mean absolute error was 0.41 eV (46% of the mean size) in rev-vdW-DF2, 0.50 (55%) in r²SCAN+rVV10, 0.35 (39%) in optB88-vdW and 0.16 (18%) in RPBE. On average rev-vdW-DF2 put the 7 from the gas 0.56 eV (77%) too low, the 5 splittings on the surface 0.29 eV (31%) too low and the 3 recombinations 0.28 eV (22%) too high. In rev-vdW-DF2, 29 differences between them of over 0.2 eV (0.87 on average) were 58% off, and 86% had the right sign. So rev-vdW-DF2 missed our pass mark (0.2 eV and 25%, with differences under 50% off and 85% right in sign). RPBE met it. Trends between faces are barely tested. No measured case had a halogen, a precursor or a large ligand, or was on Mo or a silicide.", "In all 26 whole reactions that were checked against tabulated enthalpies (of metal halides, carbonyls and RuO₄), all four methods put the way from the gaseous precursor to the film too far uphill, by a mean 1.6 to 1.9 eV a molecule (47% to 57% of the mean size). Their spread doesn't show this error, and how it's shared among the steps is unknown.", "A random 162 steps were searched again on PET-MAD alone, about three times as hard and from another seed. In rev-vdW-DF2 its top was over 0.1 eV lower (about 14% of a typical barrier) in 24, and that much higher in 11. Only 10 of the lower ones were converged saddles that lead to the products, and those were at most 0.5 eV lower.", "As a test of the program alone, VASP made r²SCAN+rVV10 single points on the same structures for 1099 steps of smaller fragments without spin. Its barriers differed from our DFT code's by a mean 0.004 eV (0.6% of their mean size), and by at most 0.03."], "outcome": "The top is a saddle that was converged on DFT's forces, with a negative curvature along its mode. DFT relaxations from its two sides gave the structures before and after it. Those could stop at 0.05 eV/Å, so either may be a shelf and no true minimum.", "top_above_the_reactants_eV": {"rev-vdW-DF2": 0.63, "r²SCAN+rVV10": 0.71, "optB88-vdW": 0.6, "RPBE": 0.52, "range": "0.19 eV, 31% of their mean size (0.11 eV without RPBE)"}, "reaction_energy_eV": {"rev-vdW-DF2": -0.45, "r²SCAN+rVV10": -0.47, "optB88-vdW": -0.47, "RPBE": -0.56, "range": "0.11 eV, 23% of their mean size (0.02 eV without RPBE)", "signs": "agree"}, "rates": {"about": "By transition-state theory, at kT/h over the highest in free energy of the top and the two sides, with no tunnelling, diffusion or count of equivalent paths. Where two fragments meet, a constant is per site, and is to be multiplied by both coverages. The adsorbate's atoms vibrate harmonically on a rigid slab, with imaginary modes and those under 50 cm⁻¹ raised to that, which understates the entropy of what is loosely bound.", "°C": [200, 300, 400], "forward": {"rev-vdW-DF2_zero_point_change_to_the_top_eV": -0.07, "rev-vdW-DF2_prefactor_over_the_top_at_300_°C_per_s": "6.7e+13", "log10_rate_constant_per_s": {"rev-vdW-DF2": [7.8, 8.9, 9.7], "r²SCAN+rVV10": [6.9, 8.2, 9.1], "optB88-vdW": [8.1, 9.2, 9.9], "RPBE": [9.0, 9.9, 10.5], "range": [2.1, 1.7, 1.4], "range_without_RPBE": [1.2, 1.0, 0.8]}}, "backward": {"rev-vdW-DF2_zero_point_change_to_the_top_eV": -0.06, "rev-vdW-DF2_prefactor_over_the_top_at_300_°C_per_s": "1.5e+13", "log10_rate_constant_per_s": {"rev-vdW-DF2": [2.2, 4.2, 5.6], "r²SCAN+rVV10": [1.2, 3.3, 4.9], "optB88-vdW": [2.4, 4.3, 5.7], "RPBE": [2.2, 4.2, 5.6], "range": [1.2, 1.0, 0.8], "range_without_RPBE": [1.2, 1.0, 0.8]}}}, "in_rev-vdW-DF2": {"apart": {"Ta(CH3O)2(NH2)*": "Ta to 2 N and 4 Ta; O to 1 Ta; N to 1 Ta", "Ta(CH3O)2*": "Ta to 2 N and 4 Ta; O to 1 Ta", "NH2*": "N to 2 Ta"}, "along_the_path": {"before": {"eV_against_the_top_on_the_structures_mesh": -0.38, "parting_Ta1–N12_Å": 2.38, "bonded": "Ta to 2 N and 4 Ta; O to 1 Ta; N to 2 Ta"}, "top": {"eV_against_the_top_on_the_structures_mesh": 0.0, "parting_Ta1–N12_Å": 3.42, "bonded": "Ta to 2 N and 3 Ta; O to 1 Ta; N to 1 Ta"}, "after": {"eV_against_the_top_on_the_structures_mesh": -0.92, "parting_Ta1–N12_Å": 4.23, "bonded": "Ta to 2 N and 4 Ta; O to 1 Ta; N to 2 Ta"}}, "at_the_top": {"bonds_to_the_slab_Å": {"Ta1–N(s)": [1.98, 2.14], "Ta1–Ta(s)": [2.94, 2.97, 3.0], "O11–Ta(s)": [2.1], "N12–Ta(s)": [2.04]}, "own_bonds_Å": {"Ta1–O6": 1.9, "C2–O6": 1.4, "Ta1–O11": 2.06, "C7–O11": 1.43}, "bader_charge_e": -0.01, "bader_charges_e": {"Ta1": 1.76, "C2": 0.56, "O6": -1.17, "C7": 0.47, "O11": -1.2, "N12": -1.25}, "work_function_eV": {"clean": 4.28, "with_it": 3.31}, "d_band_centre_of_the_bonded_atoms_when_clean_eV": 0.9, "largest_move_of_a_slab_atom_Å": 0.17, "wavenumbers_cm-1": "131i 54i 38 57 61 86 109 129 157 160 164 184 204 209 379 435 452 468 513 547 562 1013 1133 1137 1139 1145 1157 1410 1428 1430 1439 1441 1444 1476 2907 2927 2963 2976 3001 3019 3329 3422", "structure_Å": "Ta1 0.00 0.00 1.11; C2 -0.58 -0.47 4.31; H3 -0.53 -1.53 4.61; H4 -1.57 -0.07 4.60; H5 0.20 0.09 4.85; O6 -0.40 -0.36 2.93; C7 2.78 0.43 2.65; H8 2.23 0.74 3.56; H9 3.67 1.05 2.51; H10 3.06 -0.63 2.73; O11 1.92 0.63 1.51; N12 -2.84 1.90 1.17; H13 -3.38 1.05 1.41; H14 -2.17 2.09 1.92; Ta(s) -1.70 0.45 -1.25; Ta(s) 0.30 -2.21 -0.85; N(s) 0.37 1.01 -0.74; Ta(s) 2.51 0.40 -0.49; N(s) -1.29 -1.15 0.15; Ta(s) -2.96 3.11 -0.46"}}, "run_times": ["a search for a fragment's poses with the learned potential PET-MAD (110 atoms): 1,420 s on 16 vCPUs (Intel Xeon).", "a search for a step's saddles with the learned potential PET-MAD (110 atoms): 1,484 s on 16 vCPUs (Intel Xeon).", "rev-vdW-DF2 search for a saddle and its ends in our DFT code, with the learned potential PET-MAD choosing the steps, 2 runs (110 atoms): 1,037 to 1,646 s each on 16 vCPUs (AMD EPYC).", "rev-vdW-DF2 relaxation of a slab in our DFT code (96 atoms): 72 s on 16 vCPUs (AMD EPYC).", "rev-vdW-DF2 single point on a slab in our DFT code, with a search for lower electronic states, 3 runs (96 to 110 atoms): 88 to 674 s each on 16 vCPUs (AMD EPYC, Intel Xeon).", "r²SCAN+rVV10 single point on a slab in our DFT code, with a search for lower electronic states, 2 runs (96 to 110 atoms): 280 to 1,292 s each on 16 vCPUs (AMD EPYC, Intel Xeon).", "optB88-vdW single point on a slab in our DFT code, with a search for lower electronic states, 2 runs (96 to 110 atoms): 127 to 146 s each on 16 vCPUs (Intel Xeon).", "RPBE single point on a slab in our DFT code, with a search for lower electronic states, 2 runs (96 to 110 atoms): 103 to 185 s each on 16 vCPUs (Intel Xeon).", "searches for saddles and their ends with a learned potential, and not DFT (110 atoms): 44 s on one shared H100.", "rev-vdW-DF2 force constants of an adsorbate by finite differences in our DFT code, 3 runs (110 atoms): 965 to 1,505 s each on 16 vCPUs (AMD EPYC, Intel Xeon)."]}